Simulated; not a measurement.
{"formula": "TlSe", "space_group": "I4/mcm", "property": "relaxed structure and ground state", "method": {"name": "AM05", "program": "VASP 6.6.1", "in_general": "The crystal is relaxed with density functional theory in VASP, a plane-wave PAW code, using AM05, a GGA functional, with spin. DFT starts from a learned potential's guess (PET-MAD or PET-OMat) where that lies near the starting structure, and from the starting structure too where the guess goes far. A few collinear magnetic orders are tried wherever a moment survives, and the relaxation keeps the starting symmetry unless such an order lowers it. All this is at 0 K, for perfectly ordered crystals, without zero-point energy, spin–orbit coupling, a Hubbard U or long-range dispersion forces. VASP gives the energies, forces and stresses, and our own optimiser moves the atoms and the cell, with the stress corrected for the finite cutoff."}, "structure": {"cell": {"a": 8.063, "c": 7.007}, "sites": [["Tl", "4a", 0, 0, 0.25], ["Tl", "4b", 0, 0.5, 0.25], ["Se", "8h", 0.1794, 0.6794, 0]], "relaxed_in": "AM05", "starting_structure": "a measured one from the Crystallography Open Database", "before_relaxation": {"space_group": "I4/mcm", "cell": {"a": 8.02, "c": 6.971}, "sites": [["Tl", "4a", 0, 0, 0.25], ["Tl", "4b", 0, 0.5, 0.25], ["Se", "8h", 0.1784, 0.6784, 0]]}}, "values": {"volume_Å3_per_atom": 28.47, "density_g_per_cm3": 8.26, "formation_energy_eV_per_atom": -0.253, "band_gap_eV": 0.0, "magnetic_order": "none"}, "measured": ["Measured at an unlisted temperature: a = 8.020 Å and c = 6.971 Å (Bradtmöller et al., Zeitschrift für anorganische und allgemeine Chemie 620, 1073, 1994; COD 1523293). The relaxed volume is 1.6% larger. In the measured cell, the relaxed fractional coordinates put every atom within 0.02 Å of its measured place."], "notes_on_the_results": {"notes": ["Relaxed TlSe: space group I4/mcm, 8 atoms in the primitive cell, 28.47 Å³ per atom, 8.26 g/cm³", "Neighbours: Tl1 has 8 Se at 3.44 Å and 2 Tl at 3.50 Å. Tl2 has 4 Se at 2.69 Å [TlSe₄ tetrahedron, angles 99 to 115°]. Se has 6 Tl (2 at 2.69 and 4 at 3.44 Å, the nearest two 81° apart).", "Formation energy: −0.253 eV per atom, from hcp Tl (space group P6_3/mmc) and trigonal Se (space group P3_121).", "Magnetism: no moments survive from a start with parallel spins.", "Band gap (AM05): none, or under 0.05 eV, as the valence and conduction bands touch or nearly do. The density of states at the Fermi level, averaged over about 0.1 eV, is under 0.02 per eV per atom."]}, "run_times": {"this_calculation": ["VASP, AM05 single point (8 atoms, 3×3×3 k-mesh, spin-polarised, light settings): 28 s on 16 vCPUs (AMD EPYC).", "The learned potential PET-OMat, finite-difference Hessian to precondition DFT's relaxation, 2 runs (8 atoms): 10 to 11 s each on 4 vCPUs (AMD EPYC).", "VASP, AM05 relaxation, 2 runs (8 atoms): 1.7 min (45 k-points, 4 steps) and 3.2 min (5×5×5 k-mesh, 3 steps) on 16 vCPUs (AMD EPYC).", "VASP, AM05 single point with band energies (8 atoms, 5×5×5 k-mesh, bands at 255 k-points): 3.1 min on 16 vCPUs (Intel Xeon).", "Together these used 2.3 vCPU-hours."]}}